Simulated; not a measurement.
{"molecule": "BMeI", "what": "The cross section and rate for the ionisation of iodo(methyl)boron by electrons, with its polarisability, in the gas", "formula": "CH3BI", "ligands": {"Me": "methyl"}, "about": "Each species is calculated as one molecule in vacuum, in its lowest form found. Molecules are chosen to fill series, and some have never been made.", "series": ["The ions of MMeI, in the gas", "The ions of BIX, in the gas", "The ions of BMeX, in the gas", "The ions of BMeₙI, in the gas", "The ions of BMe₂₋ₙIₙ, in the gas", "The ions of BMeIₙ, in the gas"], "method": {"structure": "The lowest form found of the neutral, a doublet, from starts that the learned potential OrbMol-v2 proposed. It was relaxed in ωB97X-D3(BJ), in PySCF.", "cross_section": "The binary-encounter-Bethe (BEB) model of Kim and Rudd (Phys. Rev. A 50, 3954), a formula with no fitted constant, on the binding and kinetic energies of Hartree–Fock orbitals from PySCF 2.15.1. Those are in def2-TZVP. The level with the largest share (89%) of the orbital that ωB97X-D3(BJ)'s ion lacks is moved to ωB97M-V's vertical ionisation energy, as is any that lies above that, and the others keep Hartree–Fock's energies, which are often too deep. The rates depend strongly on those levels, so they're rougher than the peak. It's the total over all the ions that a collision gives, but leaves out excitation followed by autoionisation. Orbitals of like energies are listed together. Atoms beyond Ne have that basis uncontracted, and SBKJC core potentials, after Huo and Kim (Chem. Phys. Lett. 319, 576). Ionisation from those cores is left out.", "on_G₀W₀'s_levels": "The same sum, on ωB97X-D3(BJ)'s orbitals in that basis, with their binding energies from PySCF's G₀W₀ (density-fitted, by analytic continuation), and with no level moved. Each estimates a band of the photoelectron spectrum, without spin–orbit coupling, though beyond about 20 eV a real band often breaks up into satellites. Levels that DFT puts deeper than 40 eV only keep DFT's energies, and are marked so. A level's make-up is Löwdin's, in the free atoms' orbitals. Each spin has levels of its own, which only roughly stand for the ion's multiplets.", "dipole_and_polarisability": "ωB97M-V without its VV10 term, in PySCF, with all electrons in x2c-TZVPPall and diffuse functions. The polarisability is the electronic part alone, from the dipole in small static fields."}, "checks_against_measurements": ["On 13 measured peak cross sections of main-group molecules (etchants, CO2 and halides of Si, Ga, Ge and Sn), BEB on Hartree–Fock's levels is off by a mean of 1.54 Å² (20.6%), and it misses the limits that were set beforehand (20% in values, 50% in their differences, and 85% of those with the right sign). Its mean signed error is -9.8%, and its largest is 3.71 Å². Its differences between related molecules are 38% off, and 10 of the 11 that are clearly not zero have the right sign. On those 13, BEB on G₀W₀'s levels is off by 22.7%, and misses the limits too. On 7 more (alcohols, oxides of nitrogen and C2H2), which are too few to judge, the two are off by 12.5% and 20.6%, or 16.1% and 19.5% with a rough value for SiMe4.", "The rates, and the cross sections away from the peak, aren't checked.", "On 240 measured photoelectron bands up to 20 eV, of 50 small closed-shell molecules with no metal (matched in order), G₀W₀ is off by a mean of 0.24 eV (1.6%) and at most 1.0 eV, which passes the limit of 3% that was set beforehand. On 58 measured first bands of closed shells, many with heavy atoms, G₀W₀ is off by a mean of 0.15 eV (1.3%) and at most 0.5 eV, which passes the limit of 3% that was set beforehand. Radicals' aren't checked.", "On 16 measured polarisabilities (of hydrides, halides, three metallocenes and OsO4), ωB97M-V is off by a mean of 0.31 Å³ (3.6%), which passes the limit of 6% that was set beforehand, as do its trends. It had no case like this one, so this counts as unchecked."], "vertical_ionisation_energy_eV": {"ωB97M-V": 7.59, "PBE0-D3(BJ)": 7.76, "r²SCAN-D4": 7.78, "B2GP-PLYP-D3(BJ)": 7.63, "CCSD(T)": 7.62}, "Hartree–Fock_orbitals_[binding_eV,kinetic_eV,electrons]": [[8.7, 21.3, 1, "moved to the ionisation energy"], [10.2, 13.5, 1], [10.5, 13.0, 2], [10.9, 16.2, 1], [12.6, 21.2, 1], [13.3, 23.2, 1], [15.5, 25.7, 3], [16.0, 25.9, 2], [17.1, 28.2, 1], [24.7, 13.3, 2], [26.6, 31.8, 2], [208.7, 296.9, 2], [305.4, 435.8, 2]], "BEB_cross_section_Å²": {"8 eV": 0.0651, "10 eV": 0.397, "12 eV": 1.2, "15 eV": 2.71, "20 eV": 5.19, "30 eV": 8.2, "50 eV": 10.1, "70 eV": 10.2, "100 eV": 9.46, "200 eV": 7.04, "500 eV": 3.93, "1000 eV": 2.34}, "its_peak": {"eV": 60, "Å²": 10.3}, "BEB_rate_coefficient_for_Maxwellian_electrons_m³_per_s": {"kT = 2 eV": {"value": 6.4e-16, "with_the_methods'_highest_and_lowest_ionisation_energies": [5.9e-16, 6.4e-16]}, "kT = 3 eV": {"value": 3.9e-15, "with_the_methods'_highest_and_lowest_ionisation_energies": [3.7e-15, 3.9e-15]}, "kT = 5 eV": {"value": 2e-14, "with_the_methods'_highest_and_lowest_ionisation_energies": [2e-14, 2e-14]}, "kT = 10 eV": {"value": 8.8e-14, "with_the_methods'_highest_and_lowest_ionisation_energies": [8.6e-14, 8.8e-14]}}, "on_G₀W₀'s_levels": {"G₀W₀_levels_[binding_eV,kinetic_eV,electrons,make-up]": [[8.0, 23.3, 1, "44% B 2p, 29% I 5p"], [10.1, 14.1, 1, "91% I 5p"], [10.4, 13.5, 2, "89% I 5p"], [10.5, 15.4, 1, "78% I 5p"], [12.1, 22.6, 1, "47% I 5p, 21% C 2p"], [12.5, 23.5, 1, "40% I 5p, 25% C 2p"], [14.8, 25.9, 3, "57% C 2p, 33% H 1s"], [15.1, 26.3, 2, "48% C 2p, 22% H 1s"], [15.6, 28.1, 1, "35% C 2p, 28% B 2s"], [21.7, 18.5, 2, "56% I 5s"], [23.2, 27.5, 2, "36% C 2s, 23% H 1s"], [188.2, 296.4, 2, "99% B 1s", "DFT's"], [279.5, 435.4, 2, "99% C 1s", "DFT's"]], "BEB_cross_section_Å²": {"8 eV": 0.00594, "10 eV": 0.288, "12 eV": 1.14, "15 eV": 2.74, "20 eV": 5.44, "30 eV": 8.71, "50 eV": 10.7, "70 eV": 10.8, "100 eV": 9.98, "200 eV": 7.41, "500 eV": 4.13, "1000 eV": 2.45}, "its_peak": {"eV": 60, "Å²": 10.8}, "BEB_rate_coefficient_for_Maxwellian_electrons_m³_per_s": {"kT = 2 eV": 5.8e-16, "kT = 3 eV": 3.8e-15, "kT = 5 eV": 2.1e-14, "kT = 10 eV": 9.2e-14}, "agreement": "Its first level, at 7.96 eV, is 4% above ωB97M-V's vertical ionisation energy without its spin–orbit shift. Its peak is 6% above that on Hartree–Fock's levels, and its rate at kT = 3 eV is 2% below theirs."}, "in_ωB97M-V": {"dipole_moment_D": 1.4, "mean_polarisability_Å³": 9.88}, "atoms_in_ωB97X-D3(BJ)_Å": "B 0.000 0.000 0.000; C 1.304 0.503 -0.668; H 2.101 -0.197 -0.383; H 1.254 0.530 -1.758; H 1.596 1.487 -0.288; I -0.473 0.126 2.041", "run_times": ["ωB97X-D3(BJ) relaxations of a neutral species, with its vibrations, and its single points in four functionals and with spin–orbit coupling, and its ions at that structure, its Hartree–Fock orbitals and its dipole in small fields, in PySCF (6 atoms): 733 s on 4 vCPUs (AMD EPYC).", "ωB97X-D3(BJ) single points of a neutral and its cation, with the neutral's Hartree–Fock orbitals and G0W0 levels, in PySCF (6 atoms): 22 s on 4 vCPUs (AMD EPYC)."]}